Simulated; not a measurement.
{"formula": "Hg2SiTe4", "space_group": "I-4", "property": "refractive index and optical absorption", "method": {"name": "r²SCAN+rVV10 by independent particles, moved to HSE06's gap, without excitons, local fields, phonons or spin–orbit coupling", "program": "dft", "known_error": "In our tests on 54 crystals with direct gaps over 1.2 eV, it missed the refractive index measured below the gap by 3% on average, while Abbe numbers were about a quarter too high, and absorption near the edge was often only half the measured."}, "notes": ["If p, d or f levels of Hg and Te form a band edge, spin–orbit coupling mixes them, which can shrink the spread between polarisations.", "The onsets share the error of HSE06's gap. In our tests on 150 semiconductors to which it gave 1 to 4 eV, HSE06 missed the measured gap by 0.3 eV on average, and was up to about 1 eV too narrow in ionic ones.", "The remaining notes are on the crystal's structure and ground state.", "Without spin–orbit coupling, a narrow gap in r²SCAN+rVV10 of a compound of Sb, Te, Hg or Tl can be too wide as well as too narrow.", "With spin–orbit coupling a gap in r²SCAN+rVV10 is usually too narrow, so it needn't be nearer the real one than the gap without."], "caution": "Some of these results are doubtful; see the notes after them.", "structure": {"cell": {"a": 6.092, "c": 12.089}, "sites": [["Hg", "2a", 0, 0, 0], ["Hg", "2c", 0, 0.5, 0.25], ["Si", "2b", 0, 0, 0.5], ["Te", "8g", 0.1933, 0.2588, 0.6315]], "relaxed_in": "r²SCAN+rVV10", "starting_structure": "a calculated one, made by putting other elements into a structure from the Materials Project or the Crystallography Open Database and relaxing it with the learned potential PET-OMat"}, "values": {"refractive_index_at_long_wavelengths": 3.3, "electronic_permittivity": 10.9, "refractive_index_at_589_nm": 4.29, "refractive_index_at_589_nm_by_polarisation": {"across c": 4.39, "along c": 4.08}, "birefringence_at_long_wavelengths": 0.119, "birefringence_at_589_nm": 0.308, "abbe_number": null, "onset_of_direct_absorption_at_1_per_μm_eV": 1.38, "onset_above_band_gap_eV": 0.12, "onset_of_direct_absorption_at_10_per_μm_eV": 2.13, "direct_absorption_at_589_nm_per_μm": 9.2, "efficiency_of_an_ideal_solar_cell_0.5_μm_thick_by_direct_absorption_percent": 29.1}, "ground_state": {"method": "r²SCAN+rVV10", "program": "dft", "energy_above_hull_meV_per_atom": 0, "magnetic_order": "none"}, "notes_on_the_results": {"notes": ["Every transition is moved up by 0.38 eV, which makes the least direct gap 1.26 eV, as in HSE06. That is also its band gap.", "The transition across r²SCAN+rVV10's least direct gap, at Γ, is allowed: its Kane energy 2|p|²/m is 3.71 eV, as a mean over polarisations (5.6 across c and 0.00 along c). That is summed over the 2 transitions within about 0.03 eV of the lowest. Another strong transition lies only 0.14 eV higher, and isn't counted.", "Some polarisation reaches 1 per μm at 1.33 eV, and at 1.44 eV all of them do, a spread of 0.11 eV. By axis, it is first reached at 1.33 eV across c and 1.44 eV along c.", "Up to 8 eV, the mean ε₂, smoothed by 0.1 eV, has peaks of 16 at 3.0 eV, 12 at 4.3 eV and 9.2 at 5.6 eV.", "Light of 589 nm lies above the direct gap, so the index there is the real part of a complex one, which we haven't tested and which can change fast with the wavelength. The mean index rises by 0.4085 from 656 to 486 nm, for an Abbe number of 8.1, which doesn't count, since the crystal absorbs at or near those wavelengths.", "Sunlight (AM1.5G) offers 37.0 mA/cm² above the band gap of 1.26 eV, of which a film 500 nm thick on a mirror, with no reflection at its front, absorbs 32.7. With only the radiative loss of a perfect absorber with that gap, a film's efficiency would be 29.1%.", "Spin–orbit coupling, which is left out, narrows the least direct gap by 0.28 eV, and may move the onsets by as much. The absorption at 589 nm could then be much stronger."]}, "run_times": {"this_property": ["HSE06 single point with band energies (7 atoms, 75 k-points, bands at 4 k-points): 26 s on 16 vCPUs (AMD EPYC).", "r²SCAN+rVV10 single point with independent-particle optics (7 atoms, 128 k-points, 94 bands, k·p interpolation between the k-points): 40 s on 4 vCPUs (AMD EPYC).", "r²SCAN+rVV10 single point with independent-particle optics (7 atoms, 128 k-points, 1 k-point for the optics, 12 empty bands): 30 s on 4 vCPUs (AMD EPYC).", "Together these used 12 vCPU-minutes."]}}